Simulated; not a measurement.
{"formula": "HgCd3Te4", "space_group": "P-43m", "property": "vacancy", "of": {"defect": "Hg vacancy", "charge": 0}, "method": {"name": "r²SCAN+rVV10 supercell, relaxed in a fixed cell", "program": "dft", "known_error": "In 25 pure metals the vacancy's energy was 0.3 eV from the measured one on average and up to 1.1 eV off, and five vacancies other than O's in compounds with a gap were 0.2 to 1.1 eV too low; no alloy or metallic compound was checked, and of magnetic compounds only two oxides, whose O vacancies were 0.3 and 0.9 eV too high."}, "notes": ["It is in a supercell of 64 atoms that repeats every 13.0 Å.", "In the compound the chemical potential of Hg is at most its element's, and wherever it is lower, the vacancy costs less by as much.", "A hybrid might put the form with bonded anions lowest, since a functional without exact exchange favours holes that are spread out. HSE with 34.5% exact exchange and spin–orbit coupling puts the Te–Te pair of CdTe's Cd vacancy 0.52 eV under the tetrahedral form (Kavanagh et al., arXiv:2103.00984).", "This functional tends to spread holes that may really be localised, with a distortion and a deep level, and no starting structure was made to localise a single one.", "Only the neutral defect was calculated, though in a crystal with a gap a charged one may cost less.", "The values leave out spin–orbit coupling.", "The remaining notes are on the crystal's structure and ground state.", "The ground state's two gaps alone don't show whether spin–orbit coupling has inverted the bands.", "Without spin–orbit coupling, a narrow gap in r²SCAN+rVV10 of a compound of Sb, Te, Hg or Tl can be too wide as well as too narrow.", "With spin–orbit coupling a gap in r²SCAN+rVV10 is usually too narrow, unless the bands are inverted, so it needn't be nearer the real one than the gap without."], "caution": "Some of these results are doubtful; see the notes after them.", "structure": {"cell": {"a": 6.519}, "sites": [["Hg", "1a", 0, 0, 0], ["Cd", "3c", 0, 0.5, 0.5], ["Te", "4e", 0.2506, 0.2506, 0.2506]], "relaxed_in": "r²SCAN+rVV10", "starting_structure": "an ordered model of a disordered alloy, made by putting other elements into a structure from the Materials Project or the Crystallography Open Database and relaxing it with the learned potential PET-OMat"}, "values": {"formation_energy_with_its_atom_put_in_its_element_eV": 1.85, "the_same_with_no_atom_moved_eV": 2.32, "element_as": "solid Hg (space group R-3m)", "change_of_net_moment_muB": 0.0}, "ground_state": {"method": "r²SCAN+rVV10", "program": "dft", "energy_above_hull_meV_per_atom": 4, "magnetic_order": "none"}, "notes_on_the_results": {"notes": ["The energy with no atom moved is rough, since it adds the gain by relaxing as found on the relaxation's coarser k-points.", "Relaxing moves the nearest atoms: 4 Te by 0.31 Å inwards.", "The crystal's gap in r²SCAN+rVV10 is 0.71 eV, and the vacancy leaves 2.0 holes in the valence band or near it. Electrons or holes crowd the band of so small a cell, and an estimate of that, 0.13 eV, has been taken off the energy. Even so, the vacancy's energy can lie 0.5 eV from a lone one's.", "The final run's finer k-points raised the vacancy's energy by 0.08 eV, which is included. A learned potential (PET-OMat) gave DFT its first guess, and found no other low minimum by pushing the atoms around this vacancy. From the undistorted crystal, DFT reached the same energy. A further starting structure for DFT had a new bond between two of the vacancy's anions. That gave no clearly lower form. Also relaxed: the same site from a starting structure with bonded anions, 0.41 eV higher (its largest move is Te's 0.90 Å and its shortest new contact is Te–Te at 2.82 Å)."]}, "run_times": {"this_property": ["The learned potential PET-OMat, relaxations of a supercell with a vacancy (63 atoms, 1 defect position): 31 s on 16 vCPUs (AMD EPYC).", "r²SCAN+rVV10 relaxation in a fixed cell, 4 runs (4 k-points): from 27 s (64 atoms, 4 steps) to 74 s (63 atoms, 7 steps) on 16 vCPUs (AMD EPYC), summing to 2.8 min.", "r²SCAN+rVV10 single point, 7 runs (63 atoms): from 37 s to 77 s (both of those: 4 k-points, spin-polarised) on 16 vCPUs (AMD EPYC), summing to 5.8 min.", "r²SCAN+rVV10 single point, 3 runs: from 6 s (8 atoms, 32 k-points) to 59 s (63 atoms, 4 k-points) on 4 vCPUs (AMD EPYC), summing to 76 s.", "Together these used 2.5 vCPU-hours.", "Its runs, timed or not, include those on the perfect crystal, but not any shared ones behind its element's energy."]}}